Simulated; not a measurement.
{"formula": "MgTiAu4", "space_group": "P4/mmm", "property": "plasma frequency and Fermi velocity", "method": {"name": "r²SCAN", "program": "The DFT code and BoltzTraP2 26.3.1", "known_error": "In our tests on 28 metals, its plasma frequencies missed the measured ones by 13% in the median and were mostly too high, most of all in the magnets Fe and FeSn, at 1.7 and 2.6 times the measured."}, "notes": ["BoltzTraP2 interpolated the bands from 1680 irreducible k-points. The sums over the Fermi surface are at 300 K, without spin–orbit coupling. The plasma frequency is Drude's, unscreened. All electrons are taken to have one mean free path λ, which isn't calculated. Correlations that make electrons heavier are left out.", "These are the figures of the magnetic order that is given, and can change much with that order."], "caution": "The crystal's structure or ground state is in some doubt; see the notes after the results.", "values": {"plasma_frequency_eV": 3.7, "rms_fermi_velocity_1e5_m_per_s": 4.78, "resistivity_times_mean_free_path_1e-16_ohm_m2": 18.2, "lowest_plasma_frequency_eV": 3.44, "highest_plasma_frequency_eV": 3.82, "resistivity_times_mean_free_path_along_best_axis_1e-16_ohm_m2": 17.7, "resistivity_times_mean_free_path_along_worst_axis_1e-16_ohm_m2": 19.3}, "structure": {"cell": {"a": 3.429, "c": 8.78}, "sites": [["Mg", "1a", 0, 0, 0], ["Ti", "1d", 0.5, 0.5, 0.5], ["Au", "2g", 0, 0, 0.3422], ["Au", "2h", 0.5, 0.5, 0.1627]], "relaxed_in": "r²SCAN", "starting_structure": "a calculated one from the Alexandria database"}, "ground_state": {"method": "r²SCAN", "program": "dft", "energy_above_hull_meV_per_atom": 55, "magnetic_order": "antiferromagnetic"}, "notes_on_the_results": {"notes": ["The plasma frequency is 3.82 eV in the ab plane and 3.44 along c, with a root mean square of 3.70. On their own k-mesh, these sums have 0.39 states per eV and atom at the Fermi level.", "The resistivity times λ is 17.7 × 10⁻¹⁶ Ω m² in the ab plane and 19.3 along c, with a harmonic mean of 18.2.", "The remaining notes are on the crystal's structure and ground state.", "The crystal lies 55 meV per atom above another structure of this formula, one built by analogy with a form of MgPdAu₄, in space group Cmmm.", "Only some starts reach its moments, and DFT often gives such a metal moments that the real one lacks, so this one's may not be real."]}, "run_times": {"this_property": ["r²SCAN single point with band energies, 14 runs (12 atoms, 392 k-points, spin-polarised): from 20 s (bands at 50 k-points) to 1.8 min (bands at 320 k-points) on 16 vCPUs, summing to 11 min.", "BoltzTraP2, band interpolation and Boltzmann transport, 5 runs (12 atoms): from 6 s (16 bands, 50 irreducible k-points) to 24 s (20 bands, 1,680 irreducible k-points) on 4 vCPUs (Intel Xeon), summing to 54 s.", "Together these used 3.1 vCPU-hours."]}}